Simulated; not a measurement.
{"formula": "TlRhF4", "space_group": "C2/c", "property": "Bader charges", "method": {"name": "r²SCAN, with Bader's analysis of the density", "program": "our DFT code", "known_error": "In our tests on over 100 crystals, our DFT code's and VASP's mean charges of an element differed by 0.01 e in the median, and by about 0.3 e at most, in perchlorates, where our DFT code's match a calculation with all the electrons."}, "notes": ["Sites are numbered by element in the order of the structure's list, and are given only where an element's atoms differ by 0.05 e or more.", "A Bader charge is not an oxidation state: in a salt it's usually smaller, and in an alloy it also counts how the atoms share the space.", "Our own script averages the atoms' charges, and gives any maximum of the density on a bond between two like atoms of a non-metal or metalloid to those atoms.", "The values leave out spin–orbit coupling.", "The remaining notes are on the crystal's structure and ground state.", "In our tests on compounds of Rh, Ir, Pd, Pt or Au with oxygen or a halogen, the gap in r²SCAN was typically 30 to 50% narrower than HSE06's, which may itself be too wide."], "structure": {"cell": {"a": 14.154, "b": 5.191, "c": 5.206, "beta": 111.45}, "sites": [["Tl", "4e", 0, 0.2325, 0.25], ["Rh", "4c", 0.25, 0.25, 0], ["F", "8f", 0.1062, 0.3468, 0.8919], ["F", "8f", 0.2095, 0.0772, 0.6339]], "relaxed_in": "r²SCAN", "starting_structure": "a calculated one from the Open Quantum Materials Database"}, "values": {"mean_charges_e": {"Tl": 0.89, "Rh": 1.7, "F": -0.65}, "charges_of_unlike_sites_e": {"F1": -0.69, "F2": -0.61}, "mean_basin_volumes_Å3": {"Tl": 26.3, "Rh": 12.0, "F": 12.7}}, "ground_state": {"method": "r²SCAN", "program": "our DFT code", "energy_above_hull_meV_per_atom": 0, "magnetic_order": "none"}, "run_times": {"this_property": ["Our DFT code, r²SCAN single point with Bader charges (12 atoms, 200 k-points): 24 s on 4 vCPUs (Intel Xeon)."]}}